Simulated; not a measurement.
{"formula": "TbRhSb", "space_group": "Pnma", "property": "electric field gradients and quadrupole couplings", "method": {"name": "r²SCAN", "program": "our DFT code", "known_error": "In our tests on 74 crystals, 83 quadrupole couplings of various elements lay typically 10% from the measured ones, and within 25% four times in five, though small ones can be far off."}, "notes": ["The gradients are for atoms at rest. Vzz is the tensor's principal value of largest size. A coupling is the size of eQVzz/h, for the isotope's tabulated quadrupole moment Q (Stone, IAEA, INDC(NDS)-0833, 2021).", "Spin–orbit coupling is left out, which can move the gradients at and beside Sb. In our tests it moved some heavy elements' by next to nothing, and Bi's in Bi₂Se₃ by over half.", "In our tests on five metals of lanthanides with 4f in the core, each relaxed in both codes, our DFT code's and VASP's gradients at atoms other than the lanthanide and Pt differed by up to a quarter, and small ones and their asymmetries by more.", "Any hyperfine field from the 4f moments of Tb is left out.", "The remaining notes are on the crystal's structure and ground state.", "Tb is calculated as trivalent, with its 4f electrons held in the core, so their moment and levels are left out. Its PAW file is pslibrary's, regenerated with an added f projector that was set by agreement with VASP.", "The ground state's values with spin–orbit coupling are our DFT code's without it, plus the changes that VASP finds in r²SCAN, since our DFT code can't add it with our PAW files that hold 4f electrons in the core."], "caution": "Some of these results are doubtful; see the notes after them.", "values": {"sites": {"Tb": {"Vzz_1e21_V_per_m2": null}, "Rh": {"Vzz_1e21_V_per_m2": 4.18, "asymmetry": 0.57}, "Sb": {"Vzz_1e21_V_per_m2": 7.98, "asymmetry": 0.12, "Vzz_axis": "at 79° to its shortest bond (to Rh)", "isotope": "121Sb", "quadrupole_coupling_size_MHz": 105, "highest_NQR_line_MHz": 31.3}}}, "structure": {"cell": {"a": 7.183, "b": 4.54, "c": 7.821}, "sites": [["Tb", "4c", 0.0096, 0.25, 0.2022], ["Rh", "4c", 0.3052, 0.25, 0.9173], ["Sb", "4c", 0.1941, 0.25, 0.5912]], "relaxed_in": "r²SCAN", "starting_structure": "a calculated one from the Materials Project"}, "ground_state": {"method": "r²SCAN", "program": "our DFT code", "energy_above_hull_meV_per_atom": 0, "magnetic_order_without_4f_moments": "none"}, "notes_on_the_results": {"notes": ["In 10²¹ V/m², Vzz comes out as +2.28 (asymmetry 0.97) at Tb. That isn't given as a value, since the 4f electrons are frozen as a round shell, which leaves out their own gradient.", "Among the atoms of Sb, Vzz lies along 2 different directions.", "By Löwdin's projections, Sb's p orbital along the axis of Vzz holds 1.17 electrons, and the two across it 1.22 each on average. These counts move charge from anions to cations, so they compare only between sites with like neighbours, and to about 0.03 electron. In our tests an imbalance of under 0.2 electron followed the gradient poorly.", "At Rh, a coarser mesh of k-points may change the gradient by up to a quarter, or by 0.04 × 10²¹ V/m² where it is small.", "Where the asymmetry is near 1, Vzz's sign and axis say little.", "The remaining notes are on the crystal's structure and ground state.", "Learned potentials relaxed some other structures of this formula and put them higher, and DFT didn't calculate them, so one may still be lower."]}, "run_times": {"this_property": ["Our DFT code, r²SCAN single point with electric field gradients, 2 runs (12 atoms): 11 s (360 k-points) and 18 s (672 k-points) on 16 vCPUs (AMD EPYC).", "Our DFT code, r²SCAN single point (12 atoms, 360 k-points): 21 s on 16 vCPUs (AMD EPYC).", "Together these used 13 vCPU-minutes."]}}